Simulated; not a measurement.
{"formula": "Pa3Cu2Si4", "space_group": "C2/m", "property": "magnetic ground state among collinear orders", "method": {"name": "r²SCAN", "program": "dft", "known_error": "On compounds of Ce, Yb and the actinides in our tests, it told rightly whether a magnet has a net moment or is an antiferromagnet in 29 of 41, and gave moments to 30 of 43 that have no magnetic order. Its competing phases and elements may have used any of our builds. Put on one zero, their energies agreed within 0.13 meV per atom in nine of ten, but about one magnetic run in fifty ended in another state."}, "notes": ["The moments are spins alone, and a site's is that within a sphere whose radius is about 0.4 of its atom's shortest bond.", "A label such as Pa1 counts that element's sites, in the structure's order.", "The values with spin–orbit coupling rest on a further run, with no atom moved and the spins started along c. All the others leave it out.", "The polarisation is averaged over about 0.1 eV.", "Few compounds of Pa have been made, so a missing competing phase is likelier than usual.", "A partly filled 5f shell has several states in r²SCAN, and a calculation can end in one that is up to 0.1 eV per atom above the lowest, with another gap and another ranking of the magnetic orders. In our tests, r²SCAN's volumes for metals with moments on uranium, plutonium or americium ran from 6% too small to 15% too large.", "DFT can miss strong correlation in the 5f bands of protactinium, so the real states at the Fermi level may be quite different."], "caution": "Some of these results are doubtful; see the notes after them.", "structure": {"cell": {"a": 10.598, "b": 3.987, "c": 7.974, "beta": 99.82}, "sites": [["Pa", "2a", 0, 0, 0], ["Pa", "4i", 0.3359, 0, 0.3289], ["Cu", "4i", 0.3864, 0, 0.7166], ["Si", "4i", 0.0604, 0, 0.39], ["Si", "4i", 0.2808, 0, 0.9413]], "relaxed_in": "r²SCAN", "starting_structure": "a calculated one from the Alexandria database"}, "values": {"magnetic_order": "ferromagnetic", "kind_of_order_is_decided_in_this_method": true, "net_moment_μB_per_formula_unit": 1.62, "magnetisation_T": 0.11, "site_moments_μB": {"Pa1": 0.44, "Pa2": 0.37}, "spin_polarisation_at_fermi_level_percent": 16, "with_spin_orbit": {"sizes_of_spin_moments_μB": {"Pa": 0.0}, "net_spin_moment_μB_per_formula_unit": 0.0}, "without_it_on_the_same_k_points": {"sizes_of_spin_moments_μB": {"Pa": 0.39}, "net_spin_moment_μB_per_formula_unit": 1.62}, "list_of_orders": [{"order": "parallel spins", "energy_meV_per_magnetic_atom": 0}, {"order": "spins opposed in none of the Pa1–Pa2 pairs at 4.05 Å, all of the Pa2–Pa2 pairs at 4.05 Å and none of the Pa1–Pa1 pairs at 5.66 Å (0.2 μB on Pa)", "energy_meV_per_magnetic_atom": 5.1}, {"order": "spins opposed in all of the Pa1–Pa2 pairs at 4.05 Å, 2/3 of the Pa2–Pa2 pairs at 4.05 Å and all of the Pa1–Pa1 pairs at 5.66 Å (0.2 μB on only 1/3 of the Pa)", "energy_meV_per_magnetic_atom": 7.6}]}, "ground_state": {"method": "r²SCAN", "program": "dft", "energy_above_hull_meV_per_atom": 0}, "notes_on_the_results": {"notes": ["By their coarse meshes of k-points, the list's energies can be several meV off.", "The moments on protactinium are the spins alone, without the orbital moment, which opposes the spin and is usually as large or larger. The real moments on protactinium, and their order, may be quite different, and in many such metals they vanish.", "DFT often gives a metal weak moments that the real one lacks, so this one's may not be real.", "This is the lowest state found from 15 collinear starts. The list's distances and energies, per Pa, are from rougher runs with fewer k-points, on the structure relaxed from parallel spins. With the two compared states relaxed and with the full k-points, the best other state of short period (spins opposed in all of the Pa1–Pa1 pairs at 5.66 Å) lies 5.8 meV per Pa higher. An order that turns over less often, as with two layers up and two down, or unevenly, as with one spin in four, lies closer to parallel spins, at +4.7 meV per Pa with the full k-points, but isn't counted as the best other state. The list leaves out the state without moments, which lies at +8.1.", "Its states at the Fermi level have no value with spin–orbit coupling, since the ground state and the further runs with it and without it don't all have the same net moment, which may or may not be the coupling's doing.", "The moments vanish in a run with spin–orbit coupling, so the magnetic order that is given may exist only without it."]}}